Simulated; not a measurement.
{"formula": "Ba4AsSe3", "space_group": "I4/mmm", "property": "Bader charges", "method": {"name": "r²SCAN+rVV10, with Bader's analysis of the density", "program": "our DFT code", "known_error": "In our tests on over 100 crystals, our DFT code's and VASP's mean charges of an element differed by 0.01 e in the median, and by about 0.3 e at most, in perchlorates, where our DFT code's match a calculation with all the electrons."}, "notes": ["Sites are numbered by element in the order of the structure's list, and are given only where an element's atoms differ by 0.05 e or more.", "A Bader charge is not an oxidation state: in a salt it's usually smaller, and in an alloy it also counts how the atoms share the space.", "Our own script averages the atoms' charges, and gives any maximum of the density on a bond between two like atoms of a non-metal or metalloid to those atoms.", "Electrons between the atoms, as in an electride, count as an atom's unless the density has a maximum there.", "The remaining notes are on the crystal's structure and ground state.", "r²SCAN+rVV10 can give a metal moments that are too large, or that the real one lacks, and can choose the wrong order."], "caution": "The crystal's structure or ground state is in some doubt; see the notes after the results.", "values": {"mean_charges_e": {"Ba": 1.41, "As": -1.33, "Se": -1.43}, "charges_of_unlike_sites_e": {"Ba1": 1.39, "Ba2": 1.42}, "mean_basin_volumes_Å3": {"Ba": 28.8, "As": 45.1, "Se": 43.5}}, "structure": {"cell": {"a": 6.602, "c": 13.334}, "sites": [["Ba", "4c", 0, 0.5, 0], ["Ba", "4e", 0, 0, 0.2539], ["As", "2a", 0, 0, 0], ["Se", "2b", 0, 0, 0.5], ["Se", "4d", 0, 0.5, 0.25]], "relaxed_in": "r²SCAN+rVV10", "starting_structure": "a calculated one from the Alexandria database"}, "ground_state": {"method": "r²SCAN+rVV10", "program": "our DFT code", "energy_above_hull_meV_per_atom": 106, "magnetic_order": "antiferromagnetic", "kind_of_order_is_decided_in_this_method": false}, "notes_on_the_results": {"notes": ["The remaining notes are on the crystal's structure and ground state.", "The magnetic order is undecided, since the lowest states are too close to rank with confidence.", "In its magnetic order, a distortion shifts atoms by up to 0.03 Å, which is averaged out in the structure that is given."]}, "run_times": {"this_property": ["Our DFT code, r²SCAN+rVV10 single point with Bader charges (32 atoms, 128 k-points, spin-polarised): 9.0 min on 16 vCPUs (Intel Xeon)."]}}